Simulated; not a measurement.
{"formula": "Ca2TeI2", "space_group": "P-3m1", "property": "effective masses", "method": {"name": "r²SCAN+rVV10 without spin–orbit coupling or phonons, as the bare bands' conductivity masses, averaged over each edge's carriers at 300 K", "program": "The DFT code and BoltzTraP2 26.3.1", "known_error": "In our tests against HSE06 with spin–orbit coupling, r²SCAN's mean masses were 8% off for the electrons of 12 semiconductors and 13% off for the holes of nine, which were mostly too light."}, "notes": ["A carrier's mass is the harmonic mean over directions.", "The distance to the next band is the least at one k-point, among the states within 0.1 eV of the edge.", "Spin–orbit coupling on its heavy atoms can change the masses markedly.", "Spin–orbit coupling splits a degenerate valence top, and can make the holes' density-of-states mass lighter.", "The remaining notes are on the crystal's structure and ground state.", "The gap in r²SCAN+rVV10 is typically 20 to 30% too narrow, by our tests.", "With spin–orbit coupling a gap in r²SCAN+rVV10 is usually too narrow, so it needn't be nearer the real one than the gap without."], "values": {"electron_mass_mₑ": 0.55, "electron_masses_by_direction_mₑ": {"in the ab plane": 0.46, "along c": 0.91}, "electron_density_of_states_mass_mₑ": 1.4, "effective_density_of_conduction_states_at_300_K_per_cm3": 4.2e+19, "conduction_bottom_at": "M", "distance_to_the_next_conduction_band_eV": 1.33, "hole_mass_mₑ": 1.0, "hole_masses_by_direction_mₑ": {"in the ab plane": 0.72, "along c": 12}, "hole_density_of_states_mass_mₑ": 2.2, "effective_density_of_valence_states_at_300_K_per_cm3": 8.2e+19, "valence_top_at": "Γ", "distance_to_the_next_valence_band_eV": 0.0}, "structure": {"cell": {"a": 4.479, "c": 10.66}, "sites": [["Ca", "2d", "1/3", "2/3", 0.173], ["Te", "1a", 0, 0, 0], ["I", "2d", "1/3", "2/3", 0.662]], "relaxed_in": "r²SCAN+rVV10", "starting_structure": "a calculated one from the Alexandria database"}, "ground_state": {"method": "r²SCAN+rVV10", "program": "dft", "energy_above_hull_meV_per_atom": 2, "magnetic_order": "none"}, "notes_on_the_results": {"notes": ["Two bands meet at the valence top, to within 5 meV.", "The remaining notes are on the crystal's structure and ground state.", "The crystal's relaxation began in space group C2/m with 5 atoms in the primitive cell, and ended within 0.03 Å of the higher symmetry of space group P-3m1."]}, "run_times": {"this_property": ["r²SCAN+rVV10 single point with band energies (5 atoms, 50 k-points, bands at 82 k-points): 11 s on 4 vCPUs (Intel Xeon).", "r²SCAN+rVV10 single point with band energies, 4 runs (5 atoms, 50 k-points): from 3 s (bands at 297 k-points) to 13 s (bands at 320 k-points) on 16 vCPUs, summing to 27 s.", "BoltzTraP2, band interpolation and Boltzmann transport (5 atoms, 4 bands, 601 irreducible k-points): 5 s on 4 vCPUs (Intel Xeon).", "Together these used 8.3 vCPU-minutes."]}}